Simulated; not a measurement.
{"formula": "HfCo", "space_group": "Pm-3m", "property": "optical response and colour of a metal", "method": {"name": "r²SCAN", "program": "dft", "known_error": "In our tests on 21 metals, its reflectance near 633 nm missed the measured one by 4 percentage points in the median, but by 19 to 28 in copper, TiN and AuAl₂, and in an earlier test by 38 in VN."}, "notes": ["The spectrum is that of independent particles, without local fields or spin–orbit coupling. The free electrons' damping isn't calculated, but taken as 0.1 eV. The transitions between bands are smeared by 0.1 eV, and their lifetimes, which would smooth peaks and dips, are left out.", "A reflectance is a flat surface's at normal incidence, and the colour is that of its mirror reflection in daylight. They and ε are means over polarisations. The film is free-standing and has that mean ε, and the sunlight is AM1.5G. The sphere is far smaller than the wavelength, and a value for a range is a mean over photon energy.", "These are the figures of the magnetic order that is given, and can change much with that order. The plasma energy and colour can be far off if the moments are false.", "The lowest plasmon is taken as the first energy at which ε₁ rises through zero with an ε₂ under 2, or under 5 if that zero is sharp. The strongest peak of energy loss can lie far higher. Over 8 eV ε₁ often grazes zero, so the plasmon can be many eV wide, and another zero could have counted. Its energy hasn't been tested against measurement.", "The remaining notes are on the crystal's structure and ground state.", "r²SCAN can give a metal moments that are too large, or that the real one lacks, and can choose the wrong order."], "structure": {"cell": {"a": 3.169}, "sites": [["Hf", "1a", 0, 0, 0], ["Co", "1b", 0.5, 0.5, 0.5]], "relaxed_in": "r²SCAN", "starting_structure": "a measured one from the Crystallography Open Database"}, "values": {"unscreened_plasma_energy_of_free_electrons_eV": 4.71, "lowest_plasmon_eV": 16.15, "interband_onset_eV": null, "reflectance_percent": {"450 nm": 48, "550 nm": 42, "633 nm": 41, "650 nm": 41}, "permittivity_at_633_nm": {"ε1": 9.7, "ε2": 13}, "interband_ε2": {"0.5 eV": 17, "0.75 eV": 23, "1 eV": 21, "1.25 eV": 14, "1.5 eV": 10, "2 eV": 13, "3 eV": 19, "5 eV": 11}, "colour_CIELAB": {"L*": 71, "a*": 1, "b*": -6, "C*": 6}, "sunlight_absorbed_by_an_opaque_piece_percent": 51, "daylight_through_a_10_nm_film_percent": 29, "absorption_of_a_small_sphere_in_water_um2_per_um3": {"400 to 700 nm": 9.8, "700 to 1350 nm": 8.1}, "mean_interband_ε2_from_800_to_2500_nm": 18}, "ground_state": {"method": "r²SCAN", "program": "dft", "energy_above_hull_meV_per_atom": 0, "magnetic_order": "ferromagnetic"}, "notes_on_the_results": {"notes": ["The mean ε₁ first rises through zero at 1.35 eV, but with an ε₂ of 13 that is too damped to count as a plasmon. The lowest zero that is sharp, or has little loss, is the plasmon at 16.15 eV.", "Up to 8 eV, the mean ε₂ of the transitions between bands has local peaks of 23 at 0.8 eV, 20 at 2.9 eV and 17 at 4.4 eV. It is already over 1 at 0.3 eV, the lowest energy that is looked at, so no onset is given. A clear window, in which it stays under 1 just above the plasmon, is looked for only where the plasmon lies under 5 eV.", "Between 0.5 and 5 eV, a small sphere of it in water absorbs with its most prominent peak at 3.90 eV, where its cross-section for each volume is 28 μm² per μm³ and ε is 2.0 + 13i. By 5 eV that cross-section has risen further, to 46. The sphere's plasmon needs ε₁ near −3.5 and a small ε₂."]}, "run_times": {"this_property": ["r²SCAN single point with independent-particle optics (2 atoms, 6,912 k-points, 21 empty bands, spin-polarised): 2.6 min on 4 vCPUs (Intel Xeon)."]}}